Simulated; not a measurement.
{"formula": "InAlO2", "space_group": "R-3m", "property": "relaxed structure and formation energy", "method": {"name": "r²SCAN", "program": "dft", "known_error": "On oxides and halides in our tests, it missed measured formation enthalpies by 0.07 eV per atom and volumes by 1% on average. Its competing phases and elements may have used one too. Put on one zero, their energies agreed within 0.13 meV per atom in nine of ten, but about one magnetic run in fifty ended in another state."}, "notes": ["A learned potential took the relaxation's first steps, and DFT finished it. No distortion of lower symmetry was looked for, except any that an order of spins or orbitals brings, so the crystal may be unstable against one.", "The hull is built from a list of measured and predicted phases of these elements, in the same method. Most of those were relaxed by a learned potential and then loosely by DFT, which in a few left the potential's cell as it was.", "The formation energy is relative to tetragonal In, fcc Al and O₂ molecules.", "Our list of phases has no other structure of this formula, so none was compared."], "caution": "Some of these results are doubtful; see the notes after them.", "values": {"formation_energy_eV_per_atom": -2.388, "energy_above_hull_meV_per_atom": 66, "cohesive_energy_eV_per_atom": 5.31, "band_gap_eV": 0.0, "states_at_fermi_level_per_eV_per_atom": 0.001, "unenhanced_sommerfeld_coefficient_mJ_per_K2_per_mol_of_atoms": 0.003, "density_g_per_cm3": 6.16, "volume_Å3_per_atom": 11.71, "magnetic_order": "none", "dimensions_of_bonding": 3, "is_polar": false, "nearest_neighbours_Å": {"Al–O": 1.93, "In–O": 2.26}, "neighbours": {"In": "2 O at 2.26 Å (180° apart) and 6 In at 2.90 Å", "Al": "6 O at 1.93 Å [AlO₆ octahedron, angles 83 to 97°]", "O": "3 Al at 1.93 Å and 1 In at 2.26 Å"}, "shortest_distances_of_other_pairs_Å": {"Al–Al": 2.9, "In–Al": 3.63}, "lowest_mixture_of_other_formulas": [{"formula": "Al2O3", "space_group": "R-3c", "share_of_atoms": 0.625, "formation_energy_eV_per_atom": -3.308, "structure_is_from": "the Materials Project"}, {"formula": "InO", "space_group": "I4/mmm", "share_of_atoms": 0.25, "formation_energy_eV_per_atom": -1.547, "structure_is_from": "Alexandria"}, {"formula": "In", "share_of_atoms": 0.125}], "energy_above_that_mixture_meV_per_atom": 66}, "structure": {"cell": {"a": 2.897, "c": 19.326}, "sites": [["In", "3a", 0, 0, 0], ["Al", "3b", 0, 0, 0.5], ["O", "6c", 0, 0, 0.117]], "relaxed_in": "r²SCAN", "before_relaxation": {"source": "a calculated one from the Alexandria database", "space_group": "R-3m", "cell": {"a": 2.906, "c": 19.403}, "sites": [["In", "3a", 0, 0, 0], ["Al", "3b", 0, 0, 0.5], ["O", "6c", 0, 0, 0.1169]]}}, "notes_on_the_results": {"notes": ["The states at the Fermi level are averaged over about 0.1 eV. The mesh of k-points doesn't resolve so few, so they and the Sommerfeld coefficient are only rough.", "Through its 6 O, Al shares edges with 6 Al. That count leaves out In.", "No moments survive from a start with parallel spins.", "Any gap is under 0.05 eV, as the valence and conduction bands touch or nearly do. They are at most 0.01 eV apart.", "Its bands, in r²SCAN, touch or overlap only slightly, and that functional can close a real gap."]}, "run_times": {"relaxation_and_ground_state": ["The learned potential PET-MAD, first guess at the structure, which DFT may not use (4 atoms): 15 s on 4 vCPUs (AMD EPYC).", "r²SCAN single point, 2 runs (4 atoms): 4 s (256 k-points, spin-polarised) and 6 s (1,024 k-points) on 4 vCPUs (Intel Xeon 6975P-C).", "r²SCAN relaxation (4 atoms, 256 k-points, 6 steps): 6 s on 4 vCPUs (Intel Xeon Platinum 8488C).", "r²SCAN single point with band energies, 4 runs (4 atoms, 578 k-points): from 5 s (bands at 38 k-points) to 6 s (bands at 268 k-points) on 4 vCPUs, summing to 21 s.", "r²SCAN single point with band energies (4 atoms, 578 k-points, bands at 1,586 k-points): 8 s on 16 vCPUs (AMD EPYC).", "Together these used 5.6 vCPU-minutes."]}}